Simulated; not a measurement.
{"formula": "SrLa2Ga4", "space_group": "Immm", "property": "plasma frequency and Fermi velocity", "method": {"name": "r²SCAN", "program": "The DFT code and BoltzTraP2 26.3.1", "known_error": "In our tests on 28 metals, its plasma frequencies missed the measured ones by 13% in the median and were mostly too high, most of all in the magnets Fe and FeSn, at 1.7 and 2.6 times the measured."}, "notes": ["BoltzTraP2 interpolated the bands from 477 irreducible k-points. The sums over the Fermi surface are at 300 K, without spin–orbit coupling. The plasma frequency is Drude's, unscreened. All electrons are taken to have one mean free path λ, which isn't calculated. Correlations that make electrons heavier are left out."], "values": {"plasma_frequency_eV": 2.14, "rms_fermi_velocity_1e5_m_per_s": 3.0, "resistivity_times_mean_free_path_1e-16_ohm_m2": 35.1, "lowest_plasma_frequency_eV": 1.62, "highest_plasma_frequency_eV": 2.86, "resistivity_times_mean_free_path_along_best_axis_1e-16_ohm_m2": 21.3, "resistivity_times_mean_free_path_along_worst_axis_1e-16_ohm_m2": 54.2}, "structure": {"cell": {"a": 4.283, "b": 4.664, "c": 18.921}, "sites": [["Sr", "2a", 0, 0, 0], ["La", "4j", 0.5, 0, 0.1828], ["Ga", "4i", 0, 0, 0.4342], ["Ga", "4j", 0.5, 0, 0.3582]], "relaxed_in": "r²SCAN", "starting_structure": "a calculated one from the Alexandria database"}, "ground_state": {"method": "r²SCAN", "program": "dft", "energy_above_hull_meV_per_atom": 62, "magnetic_order": "none"}, "notes_on_the_results": {"notes": ["The plasma frequency is 2.86 eV along a, 1.72 along b and 1.62 along c, with a root mean square of 2.14. On their own k-mesh, these sums have 0.53 states per eV and atom at the Fermi level.", "The resistivity times λ is 21.3 × 10⁻¹⁶ Ω m² along a, 49.4 along b and 54.2 along c, with a harmonic mean of 35.1."]}, "run_times": {"this_property": ["r²SCAN single point with band energies (7 atoms, 243 k-points, bands at 76 k-points): 14 s on 4 vCPUs (AMD EPYC).", "r²SCAN single point with band energies, 4 runs (7 atoms, 243 k-points): from 8 s (bands at 192 k-points) to 15 s (bands at 477 k-points) on 16 vCPUs (AMD EPYC), summing to 47 s.", "BoltzTraP2, band interpolation and Boltzmann transport, 3 runs (7 atoms, 6 bands): from 2 s (76 irreducible k-points) to 4 s (477 irreducible k-points) on 4 vCPUs (AMD EPYC), summing to 9 s.", "Together these used 14 vCPU-minutes."]}}